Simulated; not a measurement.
{"formula": "SiC", "crystal": "3C-SiC", "space_group": "F-43m", "property": "how much a point defect lowers the lattice thermal conductivity", "of": {"defect": "Se on C's site", "site": "4c (0.25, 0.25, 0.25)", "charge": 2, "unpaired_electrons": 0, "guest's_distance_from_that_site_in_r²SCAN_Å": 0.0, "masses_amu": {"Se": 79.0, "C": 12.0}, "1e20_per_cm3_as_percent_of_the_atoms": 0.1}, "series": ["Defects on C's site in 3C-SiC, at a charge of +2, as scatterers of heat", "Se on C's site in 3C-SiC, at each charge, as a scatterer of heat", "Se on C's site in different crystals, at a charge of +2, as a scatterer of heat"], "method": {"programs": "VASP 6.6.1 for the forces, phono3py 4.13 for three-phonon scattering and the Boltzmann equation, FourPhonon 1.3 for four-phonon scattering, and our own scripts for the sum over the three lowest branches, isotope scattering (by Tamura's formula), relaxations, force constants and T-matrix", "steps": ["The defect's spin and starting structure were taken from a separate search of ours in VASP, among several structures. By that search's energies in r²SCAN, set against HSE06's band edges, this is its stable charge for Fermi levels from 0 to 1.98 eV above the valence-band top, in a gap of 2.23 eV.", "It was relaxed in r²SCAN in supercells of 64 and 216 sites, and from r²SCAN's structure in HSE06 and in PBEsol in 64, each at that method's own lattice constants, in a uniform background charge. Since one k-point can distort a defect in the small supercell, r²SCAN relaxed it there with 4 symmetric ones, and the force that one alone then leaves was taken out of the other two methods' relaxations. Its distances and stretching constants are given for the large supercell in r²SCAN, and for the small one in the other two.", "In each of those, force constants were calculated for the guest and its first neighbours, and for any far-moved or spin-bearing atoms and their neighbours, by moves of ±0.02 Å, with symmetry used for equivalent atoms. HSE06 and PBEsol take the change from the small supercell to the large one from r²SCAN. Further out, to about 8 Å, the change in the force constants comes from the defect's strain and the pure crystal's third-order constants.", "Each phonon's rate of scattering is the T-matrix's, which holds to all orders for one defect in an endless crystal (after Mingo and others, 2010). It's averaged over the defect's orientations, multiplied by the concentration, and added to the phonon's other rates. A rate that is given for a frequency is a weighted mean over the phonons within about 12% of it, each scaled to it as the fourth power (or within about 20% and as the square, for the pure crystal's). So near a sharp resonance it can be far from the rate at that very frequency. Mass and bonds interfere, so their separate parts don't add up to the whole. A resonance here is a frequency at which one scattering channel's phase shift rises through an odd multiple of π/2, where that channel scatters as strongly as it can. It may be sharp or very broad, and is counted only if the shift goes on by at least 0.1π before it falls back. The shifts are found with the crystal's spectrum smoothed over about 0.2% of its highest frequency, so a resonance that needs a sharper feature of that spectrum, such as a flat band's edge, isn't counted. In 200 tests on coarser grids of frequencies and wavevectors, 96% gave the same result within 3%. In the others the lowest resonance moved by up to 60%, or was found on only one grid.", "The pure crystal was relaxed in each method, at 0 K and with no thermal expansion. HSE06's was relaxed in r²SCAN with the hybrid's change in the forces and stress added, as found in a supercell of 64 atoms.", "Its harmonic force constants come from moving each atom by ±0.02 Å, in r²SCAN in a supercell of 216 atoms. HSE06's and PBEsol's are those, plus the method's own difference from r²SCAN in 64 atoms. Each supercell has one k-point, away from Γ, and a cutoff of 420 eV. The dipoles' long-range part has VASP's Born charges in PBEsol, and the electronic permittivity in r²SCAN from our DFT code. It's multiplied by 1.02 in HSE06 and 0.92 in PBEsol, as fitted to their distant force constants.", "Its third- and fourth-order constants were fitted to the forces in small, randomly shaken supercells, in r²SCAN and in PBEsol. HSE06 has no fit of its own. It takes r²SCAN's, with the third order multiplied by 1.02, the ratio of the two methods' cubic forces in one shaken supercell.", "The conductivity is the lattice's alone, with three-phonon, four-phonon and natural isotope scattering, and is a mean over directions unless one is named. Relaxation times were summed over a mesh of 29,791 wavevectors, except in the three lowest branches, which our own script summed over 6,000 distinct ones that crowd towards Γ. There the three- and four-phonon rates are interpolated, with the three-phonon ones near Γ calculated on meshes two and four times as fine. For longer waves than were calculated, both are taken to fall as the square of the frequency. What the full solution of the Boltzmann equation adds to the relaxation times' result was taken from a mesh of 9,261 wavevectors, and the tunnelling between branches was added."], "known_error": "This method missed our pass mark against measurements at 300 K. For 11 impurities that give few free carriers, r²SCAN's added thermal resistivity is typically off by a factor of 1.6, either way, where the mark was 1.5. The worst three are off by 2.5 to 3, and the conductivity itself typically by 22%. Of 21 pairs of their samples that differ clearly, 15 are in the right order. A twelfth impurity gave no result. It's much worse for dopants that give free carriers. For five in Si, 3C-SiC and GaN, the measured added resistivity is typically four times r²SCAN's, and can be far more, probably because the carriers' own scattering is left out. So these values aren't those of a crystal with that many free carriers. The change in the force constants is cut off beyond the nearest atoms, in every method alike. Against r²SCAN's own forces for a frozen sound wave, on ten dopants, that put the bonds' part of the scattering off by about 10% in the middle of the acoustic band, and by a typical factor of 1.5 (2.7 at worst) at the lowest frequencies tested, either way. Against published calculations of 12 defects, r²SCAN's added resistivity is within 40% for nine. For three shallow dopants it's about two to four times smaller than theirs, which we haven't explained."}, "results": {"r²SCAN": {"mean_conductivity_at_300_K_without_free_carriers_W_per_m_K": {"pure": 477, "1e17 per cm³": 474, "1e18 per cm³": 454, "1e19 per cm³": 363, "1e20 per cm³": 193, "1e21 per cm³": 64.7}, "defects_per_cm3_that_lower_it_by": {"a tenth": 2.5e+18, "half": 5.5e+19}, "with_1e20_defects_per_cm3": {"fall_at_300_K_percent": 60, "added_thermal_resistivity_at_300_K_m_K_per_kW": 3.1, "conductivity_at_300_K_with_part_of_the_scattering_W_per_m_K": {"the change of mass alone": 206, "the change of the bonds alone": 325}, "other_conductivities_W_per_m_K": {"at 200 K": {"pure": 921, "with_defects": 274}, "at 400 K": {"pure": 317, "with_defects": 152}, "at 600 K": {"pure": 190, "with_defects": 110}, "with boundaries that limit free paths to 20 nm, at 300 K": {"pure": 37.9, "with_defects": 28.9}, "with boundaries that limit free paths to 100 nm, at 300 K": {"pure": 115, "with_defects": 61.0}, "with boundaries that limit free paths to 1000 nm, at 300 K": {"pure": 282, "with_defects": 100}}, "below_which_half_of_the_heat_is_carried_by_relaxation_times_at_300_K": {"frequency_THz": {"pure": 5.7}, "free_path_nm": {"pure": 470}}, "mean_scattering_rates_of_phonons_at_300_K_per_ns": {"2 THz": {"by_the_defects": 0.51, "by_their_mass_alone": 0.44, "by_their_bonds_alone": 0.042}, "3 THz": {"by_the_defects": 3.9, "by_their_mass_alone": 3.0, "by_their_bonds_alone": 0.25, "in_the_pure_crystal": 9.2}, "4 THz": {"by_the_defects": 28, "by_their_mass_alone": 15, "by_their_bonds_alone": 0.99, "in_the_pure_crystal": 8.1}, "6 THz": {"by_the_defects": 300, "by_their_mass_alone": 250, "by_their_bonds_alone": 8.7, "in_the_pure_crystal": 25}, "8 THz": {"by_the_defects": 100, "by_their_mass_alone": 110, "by_their_bonds_alone": 90, "in_the_pure_crystal": 28}, "12 THz": {"by_the_defects": 99, "by_their_mass_alone": 62, "by_their_bonds_alone": 64, "in_the_pure_crystal": 100}}}, "lowest_resonance": {"frequency_THz": 5.5}, "the_guest's_neighbours": [{"to": "4 Si", "distance_Å": 2.24, "stretching_constant_eV_per_Å2": 10.7}], "C's_neighbours_in_the_pure_crystal": [{"to": "4 Si", "distance_Å": 1.89, "stretching_constant_eV_per_Å2": 10.0}], "principal_stiffnesses_against_moving_that_atom_alone_eV_per_Å2": {"Se": [22.3, 22.3, 22.3], "C in the pure crystal": [25.4, 25.4, 25.4]}}, "HSE06": {"mean_conductivity_at_300_K_without_free_carriers_W_per_m_K": {"pure": 517, "1e17 per cm³": 514, "1e18 per cm³": 489, "1e19 per cm³": 384, "1e20 per cm³": 199, "1e21 per cm³": 65.7}, "defects_per_cm3_that_lower_it_by": {"a tenth": 2.2e+18, "half": 4.8e+19}, "with_1e20_defects_per_cm3": {"fall_at_300_K_percent": 62, "added_thermal_resistivity_at_300_K_m_K_per_kW": 3.1, "conductivity_at_300_K_with_part_of_the_scattering_W_per_m_K": {"the change of mass alone": 215, "the change of the bonds alone": 341}, "other_conductivities_W_per_m_K": {"at 200 K": {"pure": 986, "with_defects": 279}, "at 400 K": {"pure": 344, "with_defects": 158}, "at 600 K": {"pure": 207, "with_defects": 115}, "with boundaries that limit free paths to 20 nm, at 300 K": {"pure": 39.1, "with_defects": 29.7}, "with boundaries that limit free paths to 100 nm, at 300 K": {"pure": 121, "with_defects": 63.2}, "with boundaries that limit free paths to 1000 nm, at 300 K": {"pure": 305, "with_defects": 104}}, "below_which_half_of_the_heat_is_carried_by_relaxation_times_at_300_K": {"frequency_THz": {"pure": 5.8}, "free_path_nm": {"pure": 510}}, "mean_scattering_rates_of_phonons_at_300_K_per_ns": {"2 THz": {"by_the_defects": 0.53, "by_their_mass_alone": 0.44, "by_their_bonds_alone": 0.046}, "3 THz": {"by_the_defects": 4.1, "by_their_mass_alone": 3.0, "by_their_bonds_alone": 0.27, "in_the_pure_crystal": 8.5}, "4 THz": {"by_the_defects": 31, "by_their_mass_alone": 15, "by_their_bonds_alone": 1.1, "in_the_pure_crystal": 7.4}, "6 THz": {"by_the_defects": 280, "by_their_mass_alone": 240, "by_their_bonds_alone": 9.9, "in_the_pure_crystal": 22}, "8 THz": {"by_the_defects": 100, "by_their_mass_alone": 110, "by_their_bonds_alone": 100, "in_the_pure_crystal": 28}, "12 THz": {"by_the_defects": 100, "by_their_bonds_alone": 65, "in_the_pure_crystal": 91}}}, "lowest_resonance": {"frequency_THz": 5.4}, "the_guest's_neighbours": [{"to": "4 Si", "distance_Å": 2.23, "stretching_constant_eV_per_Å2": 11.8}], "C's_neighbours_in_the_pure_crystal": [{"to": "4 Si", "distance_Å": 1.88, "stretching_constant_eV_per_Å2": 10.5}], "principal_stiffnesses_against_moving_that_atom_alone_eV_per_Å2": {"Se": [22.6, 22.6, 22.6], "C in the pure crystal": [26.1, 26.1, 26.1]}}, "PBEsol": {"mean_conductivity_at_300_K_without_free_carriers_W_per_m_K": {"pure": 463, "1e17 per cm³": 459, "1e18 per cm³": 435, "1e19 per cm³": 340, "1e20 per cm³": 175, "1e21 per cm³": 57.5}, "defects_per_cm3_that_lower_it_by": {"a tenth": 2e+18, "half": 4.6e+19}, "with_1e20_defects_per_cm3": {"fall_at_300_K_percent": 62, "added_thermal_resistivity_at_300_K_m_K_per_kW": 3.6, "conductivity_at_300_K_with_part_of_the_scattering_W_per_m_K": {"the change of mass alone": 195, "the change of the bonds alone": 290}, "other_conductivities_W_per_m_K": {"at 200 K": {"pure": 892, "with_defects": 248}, "at 400 K": {"pure": 306, "with_defects": 138}, "at 600 K": {"pure": 182, "with_defects": 99.5}, "with boundaries that limit free paths to 20 nm, at 300 K": {"pure": 37.5, "with_defects": 28.1}, "with boundaries that limit free paths to 100 nm, at 300 K": {"pure": 113, "with_defects": 58.3}, "with boundaries that limit free paths to 1000 nm, at 300 K": {"pure": 279, "with_defects": 94.1}}, "below_which_half_of_the_heat_is_carried_by_relaxation_times_at_300_K": {"frequency_THz": {"pure": 5.5}, "free_path_nm": {"pure": 510}}, "mean_scattering_rates_of_phonons_at_300_K_per_ns": {"2 THz": {"by_the_defects": 0.67, "by_their_mass_alone": 0.51, "in_the_pure_crystal": 2.6}, "3 THz": {"by_the_defects": 5.8, "by_their_mass_alone": 3.6, "in_the_pure_crystal": 8.7}, "4 THz": {"by_the_defects": 59, "by_their_mass_alone": 20, "in_the_pure_crystal": 7.2}, "6 THz": {"by_the_defects": 160, "by_their_mass_alone": 260, "in_the_pure_crystal": 25}, "8 THz": {"by_the_defects": 110, "by_their_mass_alone": 89, "by_their_bonds_alone": 130, "in_the_pure_crystal": 32}, "12 THz": {"by_the_defects": 110, "by_their_mass_alone": 70, "in_the_pure_crystal": 100}}}, "lowest_resonance": {"frequency_THz": 5.0}, "the_guest's_neighbours": [{"to": "4 Si", "distance_Å": 2.24, "stretching_constant_eV_per_Å2": 11.1}], "C's_neighbours_in_the_pure_crystal": [{"to": "4 Si", "distance_Å": 1.89, "stretching_constant_eV_per_Å2": 10.1}], "principal_stiffnesses_against_moving_that_atom_alone_eV_per_Å2": {"Se": [20.7, 20.7, 20.7], "C in the pure crystal": [24.3, 24.3, 24.3]}}}, "structure": {"host": {"cell_in_Å": {"r²SCAN": {"a": 4.354}, "HSE06": {"a": 4.344}, "PBEsol": {"a": 4.358}}, "sites_in_r²SCAN": [["Si", "4a", 0.0, 0.0, 0.0], ["C", "4c", 0.25, 0.25, 0.25]], "starting_structure": "a measured one from the Crystallography Open Database"}, "the_guest's_place_in_r²SCAN_as_fractions_of_the_cell": [0.25, 0.25, 0.25], "nearby_atoms_in_r²SCAN_in_Å_from_the_guest_with_x_along_a_and_y_in_the_plane_of_a_and_b": [["Se", 0.0, 0.0, 0.0], ["Si", -1.3, -1.3, -1.29], ["Si", 1.3, 1.3, -1.3], ["Si", 1.29, -1.3, 1.3], ["Si", -1.3, 1.29, 1.3], ["C", 2.21, 2.21, 0.0], ["C", -2.22, -2.22, 0.0], ["C", -2.22, 0.0, -2.21], ["C", 0.0, 2.21, -2.21], ["C", 2.21, 0.0, 2.22], ["C", 0.0, -2.22, 2.22], ["C", 2.21, -2.22, 0.0], ["C", 0.0, -2.22, -2.21], ["C", 2.21, 0.0, -2.21], ["C", -2.22, 2.21, 0.0], ["C", -2.22, 0.0, 2.22], ["C", 0.0, 2.21, 2.22]]}, "notes": {"on all the methods": ["These values are for this defect alone, spread at random, with no clusters or precipitates. The higher concentrations may be far more than the crystal can dissolve.", "A charged defect comes with free carriers or with other defects that balance its charge, and their own scattering is left out, as is any heat that carriers conduct. For a shallow dopant, the free carriers can scatter more than the dopant does.", "The charge's pull on the ions is included only within the supercell. In 16 tests in r²SCAN, carrying it on to 11 Å by Coulomb's law typically raised the added resistivity by about 10% (from −4 to +21%), so it's probably a little low here, unless other charges screen that pull. The rates at the lowest frequencies typically rose by half, and at most nearly threefold, while some others fell. In 56 more tests it moved the lowest resonance by over 10% in about a tenth, and at most by a factor of two.", "Spin–orbit coupling is left out.", "In r²SCAN, the added resistivity at 1e20 per cm³ changes by 5.7% without the finest mesh of wavevectors, by relaxation times.", "The pure crystal's own force constants and scattering rates were calculated once beforehand, in 93 core-hours, which the runs below leave out.", "VASP prints its BRMIX warning once in a charged cell's first, rough run, since that starts from neutral atoms' density. That one is harmless."]}, "run_times": ["r²SCAN relaxation in VASP, 2 runs (64 to 216 atoms): 183 to 666 s each on 32 vCPUs (AMD EPYC).", "r²SCAN relaxation in VASP (64 atoms): 38 s on 16 vCPUs (AMD EPYC).", "r²SCAN force constants in VASP (64 atoms): 389 s on 16 vCPUs (AMD EPYC).", "the change in the force constants, and the supercell's stability, 4 runs: 1 to 3 s each on 4 vCPUs (AMD EPYC).", "r²SCAN force constants in VASP, 3 runs (216 atoms): 727 to 1,208 s each on 32 vCPUs (AMD EPYC, Intel Xeon).", "the T-matrix, and the Boltzmann equation in phono3py, 3 runs: 381 to 416 s each on 16 vCPUs (AMD EPYC).", "the scattering's phase shifts, for any resonances, 3 runs: 71 to 102 s each on 16 vCPUs (AMD EPYC).", "HSE06 relaxation in VASP (64 atoms): 158 s on 16 vCPUs (AMD EPYC).", "HSE06 force constants in VASP (64 atoms): 680 s on 16 vCPUs (Intel Xeon).", "PBEsol relaxation in VASP (64 atoms): 85 s on 16 vCPUs (AMD EPYC).", "PBEsol force constants in VASP (64 atoms): 182 s on 16 vCPUs (AMD EPYC)."]}